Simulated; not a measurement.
{"formula": "Ag8SeCl6", "space_group": "R-3", "property": "band gap", "method": {"name": "HSE06, without phonons or spin–orbit coupling, but for the values that name the coupling", "program": "dft", "known_error": "In our tests on 80 compounds of Cu or Ag, HSE06 missed the measured gap by 0.35 eV on average, and was usually too narrow."}, "notes": ["Coordinates of k are in the reciprocal axes of the conventional cell."], "values": {"band_gap_eV": 1.4, "gap_type": "indirect", "valence_top_at": "zone-boundary point k = (0.5, 0.5, 0)", "conduction_bottom_at": "Γ", "least_direct_gap_eV": 1.68, "least_direct_gap_at": "Γ", "band_gap_with_spin_orbit_eV": 1.38}, "structure": {"cell": {"a": 10.911, "c": 9.5}, "sites": [["Ag", "6c", 0, 0, 0.3299], ["Ag", "18f", 0.0526, 0.235, 0.1426], ["Se", "3a", 0, 0, 0], ["Cl", "18f", 0.025, 0.2465, 0.6452]], "relaxed_in": "r²SCAN", "starting_structure": "a calculated one from the Alexandria database"}, "ground_state": {"method": "r²SCAN", "program": "dft", "energy_above_hull_meV_per_atom": 35, "band_gap_eV": 0.69, "magnetic_order": "none"}, "notes_on_the_results": {"notes": ["The gap with spin–orbit coupling is HSE06's, less the 0.02 eV that the coupling takes from the gap in r²SCAN on this structure."]}, "run_times": {"this_property": ["HSE06 single point with band energies (15 atoms, 54 k-points, bands at 3 k-points): 73 s on 16 vCPUs (Intel Xeon).", "r²SCAN+SOC single point with band energies (15 atoms, 54 k-points, with a search for the band edges over many further k-points): 23 s on 16 vCPUs (Intel Xeon).", "Together these used 26 vCPU-minutes.", "Of these, the runs added for a study of the band edges with spin–orbit coupling (methods run: r²SCAN+SOC) used 6.1 vCPU-minutes.", "A calculation may also rest on runs that weren't added for it."]}}